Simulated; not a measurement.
{"formula": "HgBeS2", "space_group": "I-42d", "property": "point defect", "of": {"defect": "S vacancy"}, "method": {"name": "HSE06 supercell at one k-point, with the atoms held where r²SCAN left them after a search in PBEsol, and corrected for its size", "program": "VASP 6.6.1, with our DFT code for the band gap and the permittivities, and pydefect 0.10.1 for the correction", "known_error": "Seven anion vacancies' levels were 0.5 eV from measured ones on average."}, "notes": ["Charges from +2 to −2 were calculated, in a supercell of 48 atoms whose images lie 10.1 Å apart. There, at one mean-value k-point, away from Γ, VASP relaxed 14 defect structures with PBEsol, and then, with r²SCAN, the best at each charge that the defect held. A relaxation stops, often at its first step in the second functional, once it is predicted to gain under 4 meV more in the first or 8 meV in the second, and that gain is counted. One that runs out of steps may have up to 50 meV left. The size correction (after Kumagai and Oba) uses a static permittivity of 12.8 to 19.1 by axis.", "The remaining notes are on the crystal's structure and ground state.", "The gap in r²SCAN is typically 20 to 30% too narrow, by our tests."], "caution": "Some of these results are doubtful; see the notes after them.", "values": {"host_band_gap_eV": 2.5, "stable_charges": [2, 0], "transition_levels": [{"charges": "+2/0", "above_valence_band_eV": 1.14, "below_conduction_band_eV": 1.36}]}, "structure": {"cell": {"a": 5.481, "c": 10.228}, "sites": [["Hg", "4a", 0, 0, 0], ["Be", "4b", 0, 0, 0.5], ["S", "8d", 0.3182, 0.25, 0.125]], "relaxed_in": "r²SCAN", "starting_structure": "a calculated one from the Alexandria database"}, "ground_state": {"method": "r²SCAN", "program": "our DFT code", "energy_above_hull_meV_per_atom": 45, "magnetic_order": "none"}, "notes_on_the_results": {"notes": ["VASP then ran HSE06 on five of the defect's structures and on the perfect cell, with the atoms held. Those are the states that were stable in r²SCAN or might become so, and the hybrid hasn't tested any other charge. The valence-band top is the perfect cell's highest level, moved by r²SCAN's step from its k-point to the true top, and the gap of 2.5 eV is HSE06's by our DFT code. These values leave out spin–orbit coupling, which hardly changes the ground state's gap.", "As the Fermi level rises through the gap, the defect's charge goes from +2 to 0. (+2/0) lies 1.14 eV above the valence-band top and 1.36 eV below the conduction-band bottom. It takes more than one electron at once (negative U), and there the charge +1 lies 0.57 eV higher. No negative state was found to be stable in the gap (though the crossing (0/−1) lies only 0.17 eV inside the conduction band).", "Counting from the valence-band top, the study from r²SCAN's energies, in the same gap, has (+2/0) at 0.98 eV; (0/−2) at 2.48 eV.", "At a charge of +2, its 2 nearest Be (at first 2.12 Å away) move about 0.55 Å outwards, and its 2 nearest Hg (at first 2.56 Å away) move about 0.45 Å outwards. At a charge of 0, its 2 nearest Be (at first 2.12 Å away) move about 0.5 Å outwards, and its 2 nearest Hg (at first 2.56 Å away) move about 0.75 Å inwards.", "HSE06 often makes so wide a gap too narrow, by a few tenths of an eV or, in the widest, by over 2 eV, so levels may lie further from one edge or both than is given, and one just inside the true gap may be missed."]}, "run_times": {"this_property": ["Our DFT code, r²SCAN single point (8 atoms, 75 k-points): 5 s on 4 vCPUs (Intel Xeon).", "Our DFT code, HSE06 single point with band energies (8 atoms, 75 k-points, bands at 1 k-point): 31 s on 16 vCPUs (Intel Xeon).", "Our DFT code, r²SCAN single point with band energies (8 atoms, 147 k-points, bands at 4 k-points): 4 s on 4 vCPUs (AMD EPYC 9R45).", "Our DFT code, r²SCAN DFPT Γ-point phonons, permittivity and Born charges with their ground state (8 atoms, 5×5×5 k-mesh, further k-points of its own for the field's response): 23 s on 16 vCPUs (AMD EPYC).", "Our DFT code, r²SCAN DFPT Γ-point phonons with their ground state (8 atoms, 432 k-points): 28 s on 16 vCPUs (AMD EPYC).", "pydefect, finite-size charge corrections, 18 runs: 1 to 3 s each on 4 vCPUs, summing to 29 s.", "Its runs, timed or not, include those on the perfect crystal, and the semilocal search for the defect's structures."]}}